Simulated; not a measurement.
{"film": "amorphous MgSiO₃", "guest": "Zr", "charge": "+3", "method": "Plane-wave PAW DFT in our DFT code, at Γ, in fixed periodic cells with one added atom of the guest. Many starts were proposed by a learned potential, and r²SCAN found every structure here, with a cutoff of 330 eV, coarse grids and a held total spin. Energies are single points at those structures, with a free spin and the program's search for lower electronic states, in r²SCAN, r²SCAN+rVV10 and PBEsol at 570 eV, and in HSE06 and DD-PBE0 at 510 eV. (The cutoffs are smooth, and the program's warnings quote their upper ends, 10% higher.) Another method may prefer another site, spin or path than r²SCAN's. DD-PBE0 is PBE0 with 1/ε∞ of exact exchange, here 0.4. A full shell with a wide gap was tested for a magnetic state only in r²SCAN. There is no spin–orbit coupling, and no thermal or zero-point term. A cell's highest filled and lowest empty Kohn–Sham levels are given where they lie at the guest, shifted for its images, which can put them outside the gap.", "cells": "The film is modelled by 5 periodic cells, with no surface, which were chosen from 8 for a low energy and a wide gap. They were quenched from the melt, with springs to keep hot anions from pairing: 5 by the learned potential NEP89, under 1 GPa, at a median of about 9 K/ps. The learned potential PET-MAD-S 1.6 then annealed each briefly and kept whichever of 210 or more local disturbances lowered it, and r²SCAN+rVV10 relaxed it to zero stress. This record uses 2 of them.", "check_against_measurements": "This film and charge haven't been checked. In the method's main check, which it missed, singly charged ions' barriers in SiO₂ and As₂Se₃ were about a quarter too low. Six looser comparisons were from 56% too low to 31% too high, and four disputed or doubtful measurements were missed by factors of 2 to 9.", "known_errors": "Cells' barriers scatter by a median 21% of their mean. A missed chain leaves a barrier too high, and a missed site too low. Searched twice as hard from another seed, 11 barriers under 2.8 eV moved by a mean of 7% (37% at worst). Higher ones are usually too high: 11 moved by a mean of 12% (39% at worst), mostly downwards. The RPA, at r²SCAN's structures, differed from 113 full shells' barriers by a mean of 4%, and VASP's r²SCAN from 14 barriers by 1%. In cells four times as large, 9 barriers at charge +1 moved by a mean of 1.4%, and 3 other saddles weren't found again. Real films have rarer and deeper traps, and other defects, than a few small cells do.", "film_alone": {"atoms_in_a_cell": {"Mg": 22, "O": 66, "Si": 22}, "density_g_per_cm3": 2.81, "r²SCAN_permittivity_at_Γ_as_a_median_of_three_cells": {"static": 7.14, "optical": 2.53}, "gap_at_Γ_eV": {"r²SCAN": 4.49, "r²SCAN+rVV10": 4.39, "PBEsol": 3.8, "HSE06": 5.57, "DD-PBE0": 7.84}}, "definitions": "A cell's barrier is the highest top on the lowest chain of hops found that takes the guest from its lowest site to a site at least 10 Å away, and counts from the lowest site. The search, in r²SCAN, pulled the guest from the low sites in many directions, ran elastic bands between some of them, converged the saddles that mattered, and relaxed to both sides of each. The other methods were run only at the first site and r²SCAN's one or two highest tops, so they can miss their own highest. It's that atom's own barrier, with no field and no other defect. The charge is the whole cell's, and the barrier has no correction for its images. The film's strain energy is that of its atoms as they stand, with the guest taken away, over the untouched film. Its lasting change compares the last site with the first, each emptied and relaxed. Two of the film's atoms count as bonded up to 0.33 Å over their covalent radii's sum, unless both are Si, Ge, B or P and they share two or more N, O or C neighbours. A bond is listed as broken or made only if their distance also changes by over 0.5 Å, and a metal's contacts with metals, Si or Ge aren't listed.", "this_charge's_mean_energy_over_the_stablest_at_mid-gap_eV": {"r²SCAN": 0.0, "HSE06": 0.3}, "methods_spread_percent_of_r²SCAN's": 7, "methods_agree_on_the_cells'_order": true, "rates": {"about": "log₁₀ of the rate a second of such a move, from each method's mean barrier, with an assumed prefactor of 10¹³ a second, no field, and the film and the charge unchanged. An error of 0.2 eV is 1.5 powers of ten at 400 °C.", "100 °C": {"r²SCAN": -33.3, "r²SCAN+rVV10": -33.3, "PBEsol": -33.9, "HSE06": -34.5, "DD-PBE0": -36.6, "r²SCAN's_slowest_and_fastest_cells": [-36.7, -30.1]}, "400 °C": {"r²SCAN": -12.7, "r²SCAN+rVV10": -12.7, "PBEsol": -13.0, "HSE06": -13.4, "DD-PBE0": -14.5, "r²SCAN's_slowest_and_fastest_cells": [-14.5, -10.9]}}, "by_cell": {"cell 1": {"search": "8 paths that a learned potential proposed, 297 pulls and 12 bands met 159 sites and 41 converged saddles, in 12,946 force calls, of which the last 4,785 gained little or nothing.", "r²SCAN": {"lowest_site": {"film's_bonds_changed": {"broken": {"Mg–O": 4}, "made": {"Mg–O": 5}}, "neighbours_Å": "O 2.03, O 2.15, O 2.20, O 2.26, O 2.50, O 2.60", "guest's_Bader_charge_e": 2.21, "cell's_moment_μB": 1.0, "guest's_Hirshfeld_moment_μB": 0.7, "highest_filled_level": {"over_the_film's_valence_edge_eV": 2.06, "share_on_the_guest": 0.62}, "film's_strain_energy_eV": 6.13, "atoms_within_3.6_Å_of_the_guest_xyz": "O 0.88 -1.80 -0.33; O -1.37 -0.32 -1.62; O 2.08 0.67 -0.22; O -1.03 0.40 1.97; O 1.29 -0.49 2.08; O 0.46 2.51 0.51; O -1.45 -2.25 1.40; Si 2.06 2.17 0.47; Mg 0.74 -2.46 1.68; Si 0.22 0.19 3.10; Mg -0.92 3.23 -0.78; Mg -2.76 -0.89 1.90; Si -2.14 0.75 -2.65; Mg -0.98 2.51 2.24"}, "highest_top": {"distance_from_the_lowest_site_Å": 7.0, "film's_bonds_changed_since_then": {"broken": {"Mg–O": 8}, "made": {"Mg–O": 5}}, "neighbours_Å": "O 2.03, O 2.18, O 2.48, O 2.70, O 2.75, O 2.89, O 2.98", "guest's_Bader_charge_e": 2.23, "cell's_moment_μB": 1.0, "guest's_Hirshfeld_moment_μB": 0.84, "highest_filled_level": {"over_the_film's_valence_edge_eV": 0.26, "share_on_the_guest": 0.77}, "lowest_empty_level": {"over_the_film's_valence_edge_eV": 1.62, "share_on_the_guest": 0.72}, "film's_strain_energy_eV": 5.42, "atoms_within_3.6_Å_of_the_guest_xyz": "O 0.39 -1.31 1.50; O -1.97 0.92 -0.17; O 0.29 1.84 -1.65; O -2.08 -1.71 -0.15; O 2.19 1.49 0.73; O 2.26 -1.34 -1.20; O -1.16 -0.04 -2.74; Si 0.08 0.95 -3.04; Si -2.10 2.40 0.47; Mg -1.29 -2.62 1.61; O -1.47 2.37 1.92; Si 1.85 -2.00 2.01; O 3.03 -1.13 1.24; O 1.31 -0.10 -3.31; Si 1.68 -1.62 -2.70"}, "hops": [{"top_eV": 2.62, "neighbours_at_the_top_Å": "O 2.10, O 2.12, O 2.16, O 2.21, O 2.31, O 2.35, O 2.37, Si 2.56", "next_site_eV": 0.52, "neighbours_there_Å": "O 2.14, O 2.17, O 2.18, O 2.20, O 2.21, O 2.23", "guest_moves_Å": 3.0, "film's_largest_move_Å": 3.1, "lesser_sites_passed": 8}, {"top_eV": 2.55, "neighbours_at_the_top_Å": "O 2.14, O 2.15, O 2.17, O 2.27, O 2.33, O 2.37, O 2.80", "next_site_eV": 0.3, "neighbours_there_Å": "O 2.11, O 2.13, O 2.20, O 2.20, O 2.22, O 2.46", "guest_moves_Å": 2.6, "film's_largest_move_Å": 4.1, "lesser_sites_passed": 5}, {"top_eV": 3.16, "neighbours_at_the_top_Å": "O 2.03, O 2.09, O 2.43, O 2.47, O 2.50", "next_site_eV": 2.14, "neighbours_there_Å": "O 1.96, O 2.08, O 2.19, O 2.53, O 2.82", "guest_moves_Å": 4.8, "film's_largest_move_Å": 4.2, "lesser_sites_passed": 5}, {"top_eV": 3.19, "neighbours_at_the_top_Å": "O 2.03, O 2.18, O 2.48, O 2.70, O 2.75, O 2.89, O 2.98", "next_site_eV": 1.26, "neighbours_there_Å": "O 2.13, O 2.14, O 2.15, O 2.20, O 2.29", "guest_moves_Å": 1.7, "film's_largest_move_Å": 1.7, "lesser_sites_passed": 4}, {"top_eV": 2.69, "neighbours_at_the_top_Å": "O 1.99, O 2.12, O 2.14, O 2.27, O 2.58, O 2.92", "next_site_eV": 1.6, "neighbours_there_Å": "O 1.96, O 2.10, O 2.11, O 2.36, O 2.44, Mg 2.84", "guest_moves_Å": 1.4, "film's_largest_move_Å": 1.5, "lesser_sites_passed": 2}, {"top_eV": 2.66, "neighbours_at_the_top_Å": "O 2.11, O 2.15, O 2.24, O 2.28, O 2.36, O 2.57, Mg 2.85", "next_site_eV": 2.39, "neighbours_there_Å": "O 2.17, O 2.18, O 2.18, O 2.21, O 2.27, O 2.80, Mg 2.87", "guest_moves_Å": 1.8, "film's_largest_move_Å": 1.4}], "film's_bonds_changed_at_the_end": {"broken": {"Mg–O": 9}, "made": {"Mg–O": 5}}, "lasting_change_in_the_film_eV": 0.53}}, "cell 2": {"search": "11 paths that a learned potential proposed, 303 pulls and 9 bands met 223 sites and 74 converged saddles, in 18,765 force calls, of which the last 2,956 gained little or nothing.", "r²SCAN": {"lowest_site": {"film's_bonds_changed": {"broken": {"Mg–O": 20}, "made": {"Mg–O": 15}}, "neighbours_Å": "O 2.01, O 2.11, O 2.16, O 2.18, O 2.26, O 2.98", "guest's_Bader_charge_e": 2.22, "cell's_moment_μB": 1.0, "guest's_Hirshfeld_moment_μB": 0.59, "highest_filled_level": {"over_the_film's_valence_edge_eV": 1.56, "share_on_the_guest": 0.5}, "film's_strain_energy_eV": 5.56, "atoms_within_3.6_Å_of_the_guest_xyz": "O -0.05 1.50 -1.33; O 1.22 -1.32 -1.10; O -2.02 -0.66 0.40; O -0.56 1.32 1.65; O 0.45 -1.82 1.26; O 2.51 1.39 0.81; Si -1.45 2.25 -1.64; Mg 0.42 -3.16 -0.42; O -2.16 2.46 -0.17; Si -1.85 2.32 1.43; Si -0.45 -2.06 2.60; Mg -1.63 -0.53 -3.01; Si 2.23 -1.22 -2.37; Si -2.77 -2.00 0.95; Mg 0.47 0.75 3.43; O -1.03 -0.73 3.35"}, "highest_top": {"distance_from_the_lowest_site_Å": 8.2, "film's_bonds_changed_since_then": {"broken": {"Mg–O": 14}, "made": {"Mg–O": 16}}, "neighbours_Å": "O 2.04, O 2.14, O 2.26, O 2.34, O 2.53", "guest's_Bader_charge_e": 2.21, "cell's_moment_μB": 1.0, "guest's_Hirshfeld_moment_μB": 0.77, "highest_filled_level": {"over_the_film's_valence_edge_eV": 0.5, "share_on_the_guest": 0.69}, "lowest_empty_level": {"over_the_film's_valence_edge_eV": 2.1, "share_on_the_guest": 0.56}, "film's_strain_energy_eV": 4.65, "atoms_within_3.6_Å_of_the_guest_xyz": "O 1.06 -1.38 -1.07; O -1.83 0.97 -0.55; O 1.97 0.86 0.68; O -0.16 2.20 0.76; O 0.36 1.05 -2.28; Mg 0.09 -0.83 -2.83; Si 1.31 2.08 1.65; Si -1.62 2.55 0.00; O -0.99 -0.55 2.84; Si 2.45 -2.00 -0.47; O 1.91 -2.40 1.02; O -1.74 -2.74 -0.48; Si -2.98 0.62 -1.76"}, "hops": [{"top_eV": 3.51, "top_is": "the highest point of a pull or a band, as no saddle converged", "neighbours_at_the_top_Å": "O 2.10, O 2.17, O 2.23, O 2.31, O 2.39, O 2.49, O 2.71", "next_site_eV": 0.48, "neighbours_there_Å": "O 2.02, O 2.04, O 2.14, O 2.17, O 2.36", "guest_moves_Å": 4.4, "film's_largest_move_Å": 3.2, "lesser_sites_passed": 2}, {"top_eV": 2.44, "neighbours_at_the_top_Å": "O 2.10, O 2.19, O 2.27, O 2.34, O 2.34, O 2.34, O 2.63, O 2.99", "next_site_eV": 1.45, "neighbours_there_Å": "O 2.01, O 2.19, O 2.25, O 2.35, O 2.39", "guest_moves_Å": 3.4, "film's_largest_move_Å": 3.5, "lesser_sites_passed": 9}, {"top_eV": 3.43, "neighbours_at_the_top_Å": "O 2.02, O 2.11, O 2.26, O 2.34, O 2.61, O 2.82", "next_site_eV": 0.39, "neighbours_there_Å": "O 2.02, O 2.15, O 2.24, O 2.25, O 2.29, O 2.37", "guest_moves_Å": 3.3, "film's_largest_move_Å": 2.7, "lesser_sites_passed": 4}, {"top_eV": 3.68, "top_is": "the highest point of a pull or a band, as no saddle converged", "neighbours_at_the_top_Å": "O 2.11, O 2.20, O 2.27, O 2.34, O 2.34, O 2.68", "next_site_eV": 2.59, "neighbours_there_Å": "O 2.08, O 2.19, O 2.30, O 2.32, O 2.36, O 2.88", "guest_moves_Å": 3.4, "film's_largest_move_Å": 2.5, "lesser_sites_passed": 7}, {"top_eV": 3.68, "neighbours_at_the_top_Å": "O 2.04, O 2.14, O 2.26, O 2.34, O 2.53", "next_site_eV": 2.48, "neighbours_there_Å": "O 2.06, O 2.11, O 2.22, O 2.26, O 2.29, O 2.29", "guest_moves_Å": 2.4, "film's_largest_move_Å": 0.8, "lesser_sites_passed": 1}, {"top_eV": 3.18, "top_is": "a site with next to no barrier beside it", "neighbours_at_the_top_Å": "O 2.06, O 2.14, O 2.23, O 2.25, O 2.36, O 2.44", "next_site_eV": 3.18, "neighbours_there_Å": "O 2.06, O 2.14, O 2.23, O 2.25, O 2.36, O 2.44", "guest_moves_Å": 1.0, "film's_largest_move_Å": 0.6}], "film's_bonds_changed_at_the_end": {"broken": {"Mg–O": 14}, "made": {"Mg–O": 16}}, "lasting_change_in_the_film_eV": -0.93}}}, "run_times": ["further relaxations at one charge, in r²SCAN at the searches' cutoff, in our DFT code, 2 runs (111 atoms): 108 to 125 s each on one H100.", "a stretch of the search for hops, in r²SCAN at the searches' cutoff, in our DFT code, 4 runs (111 atoms): 669 to 2,403 s each on one H100.", "searches for saddles and their ends with a learned potential, and not DFT, 4 runs (111 atoms): 655 to 764 s each on one shared H100.", "saddles from proposed paths, in r²SCAN at the searches' cutoff, in our DFT code, 2 runs (111 atoms): 282 to 423 s each on one H100.", "single points in r²SCAN, with the search for lower states, in our DFT code, 8 runs (110 to 111 atoms): 72 to 898 s each on 8 vCPUs (AMD EPYC 9755).", "single points in r²SCAN, then r²SCAN+rVV10, then PBEsol, with the search for lower states, in our DFT code, 6 runs (111 atoms): 188 to 273 s each on 8 vCPUs (AMD EPYC 9755).", "single points in HSE06, then DD-PBE0, with the search for lower states, in our DFT code, 6 runs (111 atoms): 26 to 49 s each on one H100.", "relaxations of the film with the guest taken out, in r²SCAN at the searches' cutoff, in our DFT code, 2 runs (110 atoms): 469 to 484 s each on 4 vCPUs (AMD EPYC 9755)."]}